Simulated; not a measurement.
{"fragment": "Mo(CH3C(O)CHC(CH2)O)(acac)", "formula": "MoC10H13O4", "abbreviations": {"acac": "acetylacetonate, C5H7O2"}, "face": "Mo(321)", "about": "Part of a network of reactions for the thermal atomic layer deposition of Mo on itself. The slab was cut from the crystal at rev-vdW-DF2's lattice (a = 3.149 Å), and is 8.2 Å thick, with its lowest 45% of atoms held. It has narrow (110) terraces, between close-packed steps. In rev-vdW-DF2's tests of this slab with Cl, CO and an adatom, a finer k-mesh than the energies' moved an energy of adsorption by up to 0.02 eV (0.9%), a wider cell (where the site was the same) by 0.010 eV (0.5%), and more held layers by 0.007 eV (0.4%), where the percentages are of those energies' mean size.", "method": "Plane-wave PAW DFT. rev-vdW-DF2 made the structures and vibrations, from starts that learned potentials proposed, and r²SCAN+rVV10, optB88-vdW and RPBE are single points on those structures. optB88-vdW is close kin to rev-vdW-DF2, so their agreement shows little, and RPBE has no dispersion, so it binds large fragments too weakly. A star marks what is adsorbed. Each fragment is alone in its cell on a clean face, where a film that grows is crowded and rough. Energies are electronic, with no zero-point energy unless they say so. The slab is Mo99, with its lowest 45 atoms held, in a cell of 1.67 nm² by 25 Å, with a dipole correction. Its k-mesh is 2×2 shifted for structures and 2×2 shifted for energies, which are extrapolated from a Gaussian smearing of 0.2 eV. Each energy had a search for lower electronic states. rev-vdW-DF2's also tested for a magnet, and the other methods have spin only where it found one. Free molecules and solids were relaxed in rev-vdW-DF2 too, in cells and meshes of their own, and each method has one cutoff for them and the slab. Atoms count as bonded within 1.22 times the sum of their covalent radii plus 0.1 Å, and hollows of different stacking aren't told apart. Wavenumbers are with the slab held still, so by the reduced mass the stretch of a bond to one of its atoms is too low, by up to about half where that atom is much the lighter.", "search": "The learned potential PET-MAD relaxed 112 starts, which were made by docking it at random sites. It then tried 96 changes to the lowest. Another learned potential relaxed 144 more starts. DFT relaxed 4 of the proposed structures.", "known_errors": ["Against 9 binding energies of H, O and small molecules on Ru, Rh and Ir, derived from measurements, the mean absolute error was 0.33 eV (29% of the mean size) in rev-vdW-DF2, 0.49 (43%) in r²SCAN+rVV10, 0.33 (29%) in optB88-vdW and 0.29 (25%) in RPBE. In rev-vdW-DF2, all of them were too strong. RPBE's error is mostly that of NH₃ and two alkanes, which it binds too weakly or not at all. In rev-vdW-DF2, 7 differences between them of over 0.2 eV (0.61 on average) were 25% off, and 100% had the right sign. So rev-vdW-DF2 missed our pass mark (0.2 eV and 25%, with differences under 50% off and 85% right in sign). Trends between faces are barely tested. No measured case had a halogen, a precursor or a large ligand, or was on Mo or a compound.", "In all 26 whole reactions that were checked against tabulated enthalpies (of metal halides, carbonyls and RuO₄), all four methods put the way from the gaseous precursor to the film too far uphill, by a mean 1.6 to 1.9 eV a molecule (47% to 57% of the mean size). Their spread doesn't show this error, and how it's shared among the steps is unknown.", "A random 75 early fragments were searched again, about three times as hard and from another seed. In rev-vdW-DF2 that found a state over 0.1 eV lower (3% of a mean formation energy) in 6 of them, by at most 0.8 eV. The larger ones among them had had about 50 to 65 starts on PET-MAD, where later ones have 112."], "first_starts_that_became_something_else_on_PET-MAD": {"MoO(CH3C(O)CHCCH2)(acac)*": 5, "Mo(CH3C(O)CC(CH2)O)(acac)* + H*": 3, "Mo(CH3C(O)CHC(CH2)O)(CH3C(O)CC(CH3)O)* + H*": 2, "MoH(CH3C(O)CHC(C)O)(acac)* + H*": 1, "others": 2}, "formation_energy_eV": {"reaction": "Mo(solid) + 10 CH4(g) + 4 H2O(g) → Mo(CH3C(O)CHC(CH2)O)(acac)* + 17.5 H2(g)", "rev-vdW-DF2": 5.06, "r²SCAN+rVV10": 5.85, "optB88-vdW": 4.9, "RPBE": 10.52, "range": "5.62 eV, 85% of their mean size (0.95 eV without RPBE)", "signs": "agree"}, "in_rev-vdW-DF2": {"bonded": "Mo to 6 Mo; C to 2 Mo (×5); C to 1 Mo; O to 1 Mo (×4)", "bonds_to_the_slab_Å": {"Mo1–Mo(s)": [2.59, 2.83, 2.88, 2.98, 3.05, 3.35], "C2–Mo(s)": [2.29, 2.52], "C5–Mo(s)": [2.45], "O6–Mo(s)": [2.12], "C9–Mo(s)": [2.38, 2.6], "O14–Mo(s)": [2.06], "C19–Mo(s)": [2.37, 2.42], "O20–Mo(s)": [2.06], "C21–Mo(s)": [2.31, 2.64], "C23–Mo(s)": [2.42, 2.54], "O28–Mo(s)": [2.08]}, "own_bonds_Å": {"C2–C5": 1.47, "Mo1–O6": 2.07, "C5–O6": 1.39, "C5–C7": 1.42, "C7–C9": 1.44, "C9–C10": 1.52, "Mo1–O14": 2.09, "C9–O14": 1.42, "C15–C19": 1.51, "Mo1–O20": 2.1, "C19–O20": 1.4, "C19–C21": 1.47, "C21–C23": 1.51, "C23–C24": 1.53, "Mo1–O28": 2.05, "C23–O28": 1.43}, "bader_charge_e": -2.59, "bader_charges_e": {"Mo1": 1.17, "C2": -0.32, "C5": 0.38, "O6": -1.12, "C7": -0.09, "C9": 0.24, "C10": 0.02, "O14": -1.08, "C15": 0.03, "C19": 0.24, "O20": -1.09, "C21": -0.28, "C23": 0.2, "C24": 0.02, "O28": -1.07}, "work_function_eV": {"clean": 4.46, "with_it": 3.83}, "d_band_centre_of_the_bonded_atoms_when_clean_eV": -0.19, "largest_move_of_a_slab_atom_Å": 0.15, "wavenumbers_cm-1": "80 95 102 120 133 143 154 162 168 181 193 209 222 241 253 257 269 276 291 308 334 343 363 383 411 419 433 461 473 482 518 530 538 544 614 655 663 725 745 779 798 842 856 912 946 952 955 978 990 1000 1011 1013 1046 1090 1115 1159 1186 1211 1247 1309 1329 1339 1345 1351 1400 1405 1409 1411 1416 1424 1434 2738 2874 2895 2904 2912 2952 2959 2969 2987 3014 3014 3017 3078", "poses_and_their_eV_above_it_on_the_structures_mesh": [["Mo to 6 Mo; C to 2 Mo (×5); C to 1 Mo; O to 1 Mo (×4)", 0.0], ["Mo to 6 Mo; C to 2 Mo (×5); C to 1 Mo (×2); O to 1 Mo (×4); H to 1 Mo", 0.1], ["Mo to 5 Mo; C to 1 Mo (×4); C to 2 Mo (×2); O to 1 Mo (×4)", 0.11], ["Mo to 6 Mo; C to 2 Mo (×2); C to 1 Mo (×3); O to 1 Mo (×4); H to 1 Mo (×2); C to 3 Mo (×2)", 0.2]], "structure_Å": "Mo1 0.00 0.00 1.00; C2 1.84 3.98 1.60; H3 2.67 4.40 2.18; H4 0.86 4.32 2.02; C5 1.86 2.52 1.46; O6 0.61 1.95 1.34; C7 3.00 1.73 1.74; H8 3.89 2.28 2.05; C9 3.07 0.30 1.91; C10 3.94 -0.21 3.06; H11 3.46 0.02 4.03; H12 4.08 -1.29 2.99; H13 4.93 0.28 3.05; O14 1.86 -0.44 1.86; C15 -1.80 -3.48 3.07; H16 -0.86 -4.01 3.26; H17 -2.04 -2.84 3.94; H18 -2.61 -4.23 2.98; C19 -1.70 -2.64 1.82; O20 -0.53 -1.86 1.82; C21 -2.90 -2.07 1.20; H22 -3.82 -2.56 1.55; C23 -3.17 -0.58 1.18; C24 -4.09 -0.20 2.35; H25 -3.62 -0.50 3.30; H26 -5.07 -0.69 2.27; H27 -4.25 0.89 2.37; O28 -2.02 0.26 1.29; Mo(s) -0.28 -0.65 -1.49; Mo(s) 2.07 0.73 -1.53; Mo(s) -2.37 1.03 -0.61; Mo(s) 0.02 2.36 -0.66; Mo(s) -0.04 -2.83 0.06; Mo(s) 2.30 -1.36 0.07; Mo(s) 2.42 3.71 -0.60; Mo(s) 0.40 5.33 0.03; Mo(s) 4.56 0.04 0.08; Mo(s) -2.48 -4.03 0.07; Mo(s) -2.65 -1.98 -1.43; Mo(s) -4.69 -0.28 -0.68"}, "run_times": ["a search for a fragment's poses with the learned potential PET-MAD (127 atoms): 1,874 s on 16 vCPUs (Intel Xeon).", "relaxations with a learned potential, and not DFT (127 atoms): 35 s on one shared H100.", "rev-vdW-DF2 relaxation of a slab, 5 runs (99 to 127 atoms): 82 to 1,266 s each on 16 vCPUs (AMD EPYC, Intel Xeon).", "rev-vdW-DF2 single point on a slab, with a search for lower electronic states, 4 runs (99 to 127 atoms): 57 to 985 s each on 16 vCPUs (AMD EPYC).", "r²SCAN+rVV10 single point on a slab, with a search for lower electronic states, 2 runs (99 to 127 atoms): 197 to 623 s each on 16 vCPUs (AMD EPYC, Intel Xeon).", "optB88-vdW single point on a slab, with a search for lower electronic states, 2 runs (99 to 127 atoms): 84 to 90 s each on 16 vCPUs (AMD EPYC).", "RPBE single point on a slab, with a search for lower electronic states, 2 runs (99 to 127 atoms): 51 to 168 s each on 16 vCPUs (AMD EPYC, Intel Xeon).", "rev-vdW-DF2 force constants of an adsorbate by finite differences in the DFT code, 5 runs (127 atoms): 1,152 to 5,698 s each on 16 vCPUs (AMD EPYC, Intel Xeon)."]}